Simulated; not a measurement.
{"material": "amorphous Be₀.₈Si₀.₂O₁.₂ on Si", "family": "amorphous insulators on silicon, germanium and other cubic channels", "design": {"channel": "Si", "host": "Be", "guest": "Si", "share": 0.2, "nitrogen": 0}, "what": "one cell of amorphous Be₀.₈Si₀.₂O₁.₂", "formula": "Be52O78Si13", "method": "Quenched from the melt with the learned potential PET-MAD, which also gave the vibrations, and relaxed with its cell in r²SCAN (our DFT code). The gap with vibrations is from one snapshot, so its difference from the gap at rest is noisy. A gap is at Γ. It passes over one filled level for every 20 anions, and up to as many empty ones that are spread over fewer than ten atoms. The optical permittivity is from r²SCAN in VASP.", "check_against_measurements": {"summary": "This method failed its check, against internal photoemission from one group on 12 channels and photoemission from seven groups on silicon. Between channels, a change in the insulator's conduction edge over the channel's valence edge was 0.68 eV off (root mean square), where 0.5 was allowed and predicting no change gives 0.70. A change of insulator was 0.69 eV off for electrons, against 0.64, and 0.87 for holes, against 0.92. Without silica, both were about twice as far off as predicting no change. Against internal photoemission, the conduction edges of insulators other than silica lay 0.5 eV too low on silicon, on average, and 0.5 eV too high on germanium. Barriers for holes were 0.7 eV too high on average, and Al₂O₃'s and HfO₂'s on silicon 0.9 to 2.3 eV too high. Nine of the alloy channels weren't compared, SiGe among them. The channel's gap, which the barrier for electrons subtracts, is unchecked, as are the density, the permittivity and the bonds.", "properties": {}}, "caveats": ["By our own rule, a cell is partly crystallised if its cations' strongest Bragg peak is over half a perfect crystal's. Glassy ones have 0.15 to 0.4 of it, and some lie between.", "The hybrid's gaps of these glasses can miss those of real films by about 2 eV either way. Silica's is 9.9 eV against a measured 8.9 (Afanas'ev and Stesmans, 2000)."], "quench_ps": 14.7, "partly_crystallised": false, "density_g_cm3": 2.258, "optical_permittivity_zz": 2.404, "gap_ev": {"r2scan": 5.322, "hse06": 6.431, "dielectric_dependent_pbe0": 8.842, "dielectric_dependent_pbe0_with_vibrations": 8.288}, "cations": {"Be": {"anions_around": 3.481, "median_bond_angstrom": 1.603}, "Si": {"anions_around": 4.0, "median_bond_angstrom": 1.638}}, "largest_force_left_ev_angstrom": 0.055, "structure_from_learned_potential": {"lattice_angstrom": [[11.546, 0.0, 0.0], [0.0, 11.546, 0.0], [0.0, 0.0, 11.546]], "sites_fractional": [["O", 0.6798, 0.8927, 0.1982], ["Be", 0.647, 0.2093, 0.4447], ["O", 0.5685, 0.1171, 0.3616], ["O", 0.4625, 0.9779, 0.509], ["O", 0.0099, 0.7026, 0.1107], ["O", 0.5928, 0.5549, 0.5071], ["O", 0.9977, 0.8631, 0.7308], ["Be", 0.6855, 0.621, 0.4156], ["O", 0.7456, 0.3625, 0.6072], ["O", 0.6164, 0.6989, 0.3114], ["O", 0.9773, 0.328, 0.3678], ["O", 0.7291, 0.6397, 0.8948], ["O", 0.7332, 0.3732, 0.198], ["Be", 0.6431, 0.4179, 0.5288], ["O", 0.4284, 0.7054, 0.4405], ["O", 0.0855, 0.332, 0.1639], ["Be", 0.0711, 0.7887, 0.6364], ["O", 0.766, 0.1258, 0.1786], ["Be", 0.5153, 0.7697, 0.3592], ["O", 0.7587, 0.2492, 0.3736], ["O", 0.1404, 0.1103, 0.6979], ["Be", 0.6063, 0.6116, 0.9687], ["Be", 0.0005, 0.1024, 0.9875], ["O", 0.2269, 0.5567, 0.8004], ["O", 0.2577, 0.089, 0.4959], ["Be", 0.278, 0.8392, 0.7378], ["Be", 0.9458, 0.0167, 0.4045], ["Be", 0.9943, 0.627, 0.2141], ["Be", 0.7591, 0.0263, 0.5047], ["Be", 0.7136, 0.3093, 0.8509], ["O", 0.5903, 0.4752, 0.0175], ["Be", 0.2348, 0.0334, 0.7622], ["Be", 0.513, 0.4714, 0.8883], ["Be", 0.4509, 0.9062, 0.7575], ["O", 0.856, 0.9365, 0.5583], ["O", 0.1009, 0.8406, 0.5009], ["O", 0.794, 0.9724, 0.773], ["O", 0.9518, 0.498, 0.2265], ["Be", 0.7415, 0.2377, 0.2441], ["O", 0.8516, 0.0835, 0.9668], ["O", 0.099, 0.745, 0.9033], ["Be", 0.0081, 0.9987, 0.2048], ["Si", 0.6883, 0.7504, 0.1964], ["Be", 0.8844, 0.929, 0.6857], ["Be", 0.8536, 0.6677, 0.349], ["Si", 0.8312, 0.5435, 0.9064], ["Be", 0.6763, 0.9094, 0.784], ["O", 0.3968, 0.6014, 0.6454], ["O", 0.963, 0.1405, 0.4507], ["O", 0.6438, 0.8669, 0.9107], ["O", 0.5774, 0.8968, 0.6988], ["Be", 0.4418, 0.3546, 0.4331], ["Be", 0.8185, 0.4642, 0.2634], ["O", 0.903, 0.9341, 0.1535], ["Be", 0.1744, 0.1506, 0.5806], ["Be", 0.5411, 0.1825, 0.0387], ["Be", 0.1636, 0.6696, 0.8135], ["O", 0.1314, 0.2738, 0.5375], ["Be", 0.3519, 0.0185, 0.5635], ["O", 0.0847, 0.1826, 0.9224], ["O", 0.1974, 0.9172, 0.8228], ["Be", 0.1499, 0.1982, 0.8023], ["Si", 0.7027, 0.4014, 0.0622], ["Be", 0.5483, 0.9158, 0.1886], ["O", 0.173, 0.3376, 0.7552], ["O", 0.9592, 0.5883, 0.8974], ["O", 0.1883, 0.7314, 0.69], ["Si", 0.5519, 0.9587, 0.9695], ["O", 0.5658, 0.3283, 0.474], ["O", 0.383, 0.2596, 0.3607], ["O", 0.0001, 0.6772, 0.5709], ["O", 0.4811, 0.9167, 0.0808], ["Be", 0.2109, 0.1579, 0.9715], ["Be", 0.79, 0.9935, 0.2279], ["Be", 0.7268, 0.7649, 0.9628], ["Be", 0.5514, 0.9882, 0.4083], ["O", 0.6565, 0.922, 0.4763], ["O", 0.2468, 0.1795, 0.0949], ["Si", 0.1376, 0.2014, 0.1756], ["Be", 0.2602, 0.4295, 0.8131], ["O", 0.4438, 0.1946, 0.725], ["Si", 0.4722, 0.2915, 0.817], ["O", 0.3783, 0.4788, 0.4528], ["Si", 0.05, 0.4072, 0.2761], ["Be", 0.567, 0.931, 0.5765], ["Si", 0.1131, 0.3783, 0.6318], ["Be", 0.7483, 0.1352, 0.0442], ["O", 0.515, 0.2141, 0.1644], ["O", 0.8205, 0.9804, 0.3641], ["O", 0.0513, 0.9701, 0.3276], ["O", 0.591, 0.3685, 0.814], ["Si", 0.0707, 0.8763, 0.8562], ["Be", 0.2499, 0.5921, 0.6681], ["Be", 0.0654, 0.228, 0.419], ["Be", 0.4394, 0.6647, 0.7774], ["O", 0.641, 0.7043, 0.0744], ["O", 0.6241, 0.0749, 0.0083], ["O", 0.7081, 0.2781, 0.9925], ["Si", 0.0753, 0.708, 0.4551], ["Be", 0.4094, 0.1168, 0.8437], ["O", 0.8226, 0.722, 0.2226], ["O", 0.0367, 0.1082, 0.1335], ["Be", 0.2265, 0.5081, 0.4452], ["O", 0.7814, 0.5463, 0.3585], ["Be", 0.0091, 0.6781, 0.98], ["O", 0.3921, 0.7852, 0.7825], ["O", 0.996, 0.6798, 0.344], ["Be", 0.2996, 0.7481, 0.414], ["Si", 0.4621, 0.1697, 0.2823], ["O", 0.2751, 0.1283, 0.8586], ["O", 0.5087, 0.6029, 0.8702], ["O", 0.4651, 0.9938, 0.8651], ["O", 0.2067, 0.6552, 0.4394], ["O", 0.794, 0.7263, 0.4625], ["Be", 0.8032, 0.0905, 0.8372], ["O", 0.7587, 0.2036, 0.7778], ["Be", 0.8876, 0.9429, 0.0093], ["O", 0.4679, 0.2134, 0.9347], ["O", 0.1589, 0.1904, 0.3177], ["Be", 0.8832, 0.2368, 0.4054], ["Be", 0.7858, 0.8669, 0.4582], ["O", 0.9742, 0.4027, 0.648], ["O", 0.8461, 0.8115, 0.9987], ["O", 0.3586, 0.0703, 0.2852], ["Be", 0.7322, 0.2226, 0.6483], ["Si", 0.452, 0.5824, 0.5172], ["Si", 0.8423, 0.4449, 0.6736], ["O", 0.1559, 0.4646, 0.3419], ["O", 0.8113, 0.431, 0.8143], ["O", 0.2682, 0.8644, 0.3587], ["O", 0.3874, 0.4029, 0.8447], ["O", 0.0143, 0.9583, 0.9517], ["O", 0.8136, 0.4807, 0.0305], ["O", 0.8133, 0.574, 0.6384], ["Be", 0.1482, 0.9174, 0.398], ["O", 0.7037, 0.1385, 0.5525], ["Be", 0.9033, 0.7926, 0.1244], ["Be", 0.8657, 0.6641, 0.5641], ["Be", 0.3635, 0.9426, 0.3134], ["O", 0.3326, 0.9642, 0.6829], ["Be", 0.2787, 0.1532, 0.3745], ["O", 0.4896, 0.8914, 0.3084], ["O", 0.1862, 0.4914, 0.5839]]}, "structure_after_r2scan": {"lattice_angstrom": [[11.506, 0.102, -0.213], [0.102, 11.457, -0.007], [-0.213, -0.007, 11.618]], "sites_fractional": [["O", 0.6798, 0.8908, 0.1958], ["Be", 0.645, 0.2092, 0.4466], ["O", 0.5645, 0.1171, 0.3635], ["O", 0.4538, 0.9763, 0.5041], ["O", 0.0148, 0.7034, 0.1134], ["O", 0.5948, 0.5567, 0.5058], ["O", 0.9985, 0.8626, 0.7356], ["Be", 0.6879, 0.6233, 0.4164], ["O", 0.7466, 0.367, 0.6088], ["O", 0.6171, 0.697, 0.306], ["O", 0.9716, 0.3271, 0.3596], ["O", 0.7333, 0.6379, 0.8961], ["O", 0.7389, 0.3721, 0.1994], ["Be", 0.6435, 0.4201, 0.5262], ["O", 0.4303, 0.7049, 0.4351], ["O", 0.0791, 0.3375, 0.1594], ["Be", 0.0713, 0.7942, 0.6381], ["O", 0.7687, 0.1236, 0.1814], ["Be", 0.5136, 0.7655, 0.3512], ["O", 0.756, 0.2453, 0.3775], ["O", 0.1332, 0.1074, 0.6935], ["Be", 0.6113, 0.6094, 0.9667], ["Be", 0.0007, 0.1015, 0.9847], ["O", 0.2303, 0.5551, 0.7973], ["O", 0.2351, 0.0692, 0.4852], ["Be", 0.2775, 0.8373, 0.7399], ["Be", 0.9502, 0.0156, 0.3946], ["Be", 0.9869, 0.6336, 0.2173], ["Be", 0.7432, 0.0218, 0.5442], ["Be", 0.7201, 0.3075, 0.8543], ["O", 0.5962, 0.4731, 0.0164], ["Be", 0.2313, 0.0318, 0.7596], ["Be", 0.5169, 0.4703, 0.8869], ["Be", 0.4497, 0.9054, 0.7562], ["O", 0.8491, 0.9376, 0.5691], ["O", 0.1025, 0.8516, 0.5053], ["O", 0.7894, 0.9702, 0.777], ["O", 0.9475, 0.504, 0.229], ["Be", 0.7435, 0.2355, 0.2473], ["O", 0.8507, 0.0806, 0.9687], ["O", 0.1064, 0.7426, 0.9069], ["Be", 0.0141, 0.9985, 0.2016], ["Si", 0.6891, 0.7475, 0.1939], ["Be", 0.8821, 0.9263, 0.6941], ["Be", 0.854, 0.6705, 0.3519], ["Si", 0.8382, 0.5415, 0.9091], ["Be", 0.6724, 0.9074, 0.7859], ["O", 0.3995, 0.6046, 0.6419], ["O", 0.968, 0.1383, 0.4486], ["O", 0.6417, 0.8659, 0.9105], ["O", 0.5738, 0.8949, 0.6965], ["Be", 0.4381, 0.3548, 0.434], ["Be", 0.8204, 0.4644, 0.27], ["O", 0.9077, 0.9327, 0.151], ["Be", 0.1557, 0.1407, 0.573], ["Be", 0.5317, 0.1777, 0.0449], ["Be", 0.1672, 0.6684, 0.8139], ["O", 0.1312, 0.2719, 0.5331], ["Be", 0.3407, 0.0081, 0.5579], ["O", 0.08, 0.1812, 0.9155], ["O", 0.2001, 0.9172, 0.8257], ["Be", 0.1462, 0.1973, 0.7976], ["Si", 0.7113, 0.3993, 0.0626], ["Be", 0.5476, 0.9172, 0.1875], ["O", 0.175, 0.3351, 0.7519], ["O", 0.9662, 0.5858, 0.9039], ["O", 0.189, 0.7327, 0.6927], ["Si", 0.5511, 0.9586, 0.9696], ["O", 0.565, 0.3297, 0.472], ["O", 0.3762, 0.257, 0.3656], ["O", 0.0021, 0.6858, 0.5694], ["O", 0.4796, 0.9182, 0.0776], ["Be", 0.2077, 0.1604, 0.9673], ["Be", 0.7946, 0.9867, 0.2272], ["Be", 0.7287, 0.7634, 0.9622], ["Be", 0.5481, 0.9897, 0.4091], ["O", 0.6542, 0.9297, 0.4815], ["O", 0.2436, 0.1867, 0.0909], ["Si", 0.1347, 0.2061, 0.1696], ["Be", 0.2629, 0.4272, 0.8104], ["O", 0.4415, 0.1937, 0.726], ["Si", 0.4758, 0.29, 0.8174], ["O", 0.377, 0.4798, 0.4534], ["Si", 0.0468, 0.4095, 0.2744], ["Be", 0.5586, 0.9266, 0.5742], ["Si", 0.1147, 0.3774, 0.6275], ["Be", 0.7496, 0.1352, 0.0465], ["O", 0.5046, 0.213, 0.1672], ["O", 0.8322, 0.9615, 0.3577], ["O", 0.0593, 0.9756, 0.3244], ["O", 0.5952, 0.3645, 0.8156], ["Si", 0.0754, 0.8751, 0.8601], ["Be", 0.2508, 0.5924, 0.6666], ["Be", 0.0645, 0.2291, 0.411], ["Be", 0.4435, 0.6642, 0.7734], ["O", 0.6421, 0.7029, 0.0708], ["O", 0.6221, 0.0749, 0.0128], ["O", 0.7191, 0.2759, 0.9934], ["Si", 0.0764, 0.7192, 0.4565], ["Be", 0.406, 0.1185, 0.8422], ["O", 0.8252, 0.717, 0.2199], ["O", 0.038, 0.1088, 0.1277], ["Be", 0.2254, 0.51, 0.4465], ["O", 0.7847, 0.5461, 0.3648], ["Be", 0.0195, 0.6759, 0.9845], ["O", 0.3943, 0.7851, 0.784], ["O", 0.9951, 0.687, 0.3465], ["Be", 0.2997, 0.7488, 0.4138], ["Si", 0.4545, 0.1696, 0.2843], ["O", 0.2716, 0.1291, 0.8561], ["O", 0.5138, 0.6014, 0.8668], ["O", 0.4646, 0.995, 0.862], ["O", 0.207, 0.6594, 0.4438], ["O", 0.7926, 0.731, 0.461], ["Be", 0.8026, 0.0889, 0.8399], ["O", 0.7643, 0.2041, 0.7798], ["Be", 0.8899, 0.9421, 0.0088], ["O", 0.4666, 0.2142, 0.9353], ["O", 0.156, 0.1951, 0.3114], ["Be", 0.8826, 0.235, 0.4074], ["Be", 0.7893, 0.8758, 0.4555], ["O", 0.9758, 0.4033, 0.644], ["O", 0.8475, 0.8115, 0.9969], ["O", 0.3524, 0.069, 0.2848], ["Be", 0.7322, 0.2307, 0.6531], ["Si", 0.4535, 0.5838, 0.5153], ["Si", 0.8455, 0.4496, 0.6746], ["O", 0.1535, 0.4627, 0.3445], ["O", 0.8181, 0.4322, 0.8136], ["O", 0.2695, 0.8664, 0.3629], ["O", 0.392, 0.4039, 0.8422], ["O", 0.0173, 0.9565, 0.9534], ["O", 0.8209, 0.4771, 0.031], ["O", 0.8188, 0.581, 0.6404], ["Be", 0.1592, 0.9388, 0.4105], ["O", 0.6973, 0.1438, 0.5621], ["Be", 0.906, 0.7926, 0.1221], ["Be", 0.8675, 0.6697, 0.5635], ["Be", 0.3631, 0.9404, 0.3153], ["O", 0.3268, 0.9617, 0.6795], ["Be", 0.2715, 0.1487, 0.3714], ["O", 0.4905, 0.891, 0.3053], ["O", 0.1873, 0.4904, 0.5828]]}, "run_times": ["r²SCAN and HSE06 on the channel's crystal in our DFT code (8 atoms): 26 s on 16 vCPUs (Intel Xeon).", "melt, quench and vibrations of the glass with PET-MAD, 6 runs (143 atoms): 2,353 to 3,556 s each on 4 vCPUs (AMD EPYC).", "r²SCAN relaxation of the glass in our DFT code, 6 runs (143 atoms): 131 to 321 s each on 16 vCPUs (AMD EPYC, Intel Xeon).", "levels of the glass in our DFT code, once with HSE06 and twice with dielectric-dependent PBE0, 6 runs (143 atoms): 154 to 404 s each on 16 vCPUs (AMD EPYC, Intel Xeon).", "melt and quench of the insulator on the channel with PET-MAD, 10 runs (258 atoms): 730 to 1,785 s each on 16 vCPUs (AMD EPYC, Intel Xeon).", "r²SCAN relaxation of the stack in our DFT code, 10 runs (258 atoms): 112 to 504 s each on 16 vCPUs (AMD EPYC, Intel Xeon)."]}